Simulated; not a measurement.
{"formula": "C12H16CuN2O8", "space_group": "P-1", "property": "relaxed structure and formation energy", "method": {"name": "r²SCAN+rVV10", "program": "dft", "known_error": "On molecular and organic crystals with hydrogen in our tests, none with a Hubbard U, it put 14 formation energies 0.1 eV per atom below their measured enthalpies, and made volumes 5% too small, on average. Its competing phases and elements may have used any of our builds. Put on one zero, their energies agreed within 0.13 meV per atom in nine of ten, but about one magnetic run in fifty ended in another state."}, "notes": ["The hull is built from a list of measured and predicted phases of these elements, in the same method. Most of those were relaxed by a learned potential and then loosely by DFT, which in a few left the potential's cell as it was.", "In our tests the cohesive energies of 22 transition metals missed by 0.4 eV per atom on average, and a compound carries its elements' errors in proportion.", "The formation energy leaves out zero-point energy, which matters with so much hydrogen.", "The cohesive energy is relative to free atoms, and not to free molecules.", "An organic compound can lie far above the hull and still keep, since its bonds change only over high barriers.", "The groups are judged by their atoms' distances, and leave out bonds to metals.", "A label such as H1 counts that element's sites, in the structure's order.", "The formation energy is relative to N₂ molecules, H₂ molecules, fcc Cu, graphite and O₂ molecules.", "Our list of phases has no other structure of this formula, so none was compared.", "r²SCAN binds monovalent Cu in oxides too weakly against divalent Cu and the metal, by about 0.1 eV for each Cu atom in our test against measurement. So it makes Cu₂O unstable against CuO and Cu, though the real one is stable.", "Without a U, the gap in r²SCAN+rVV10 of a compound with moments on an open d shell can be several times too narrow.", "r²SCAN+rVV10 can choose the wrong magnetic order, or give one to a crystal that really has none."], "caution": "Some of these results are doubtful; see the notes after them.", "structure": {"cell": {"a": 6.176, "b": 6.654, "c": 9.219, "alpha": 99.41, "beta": 104.95, "gamma": 109.14}, "sites": [["N", "2i", 0.2277, 0.132, 0.2169], ["H", "2i", 0.0582, 0.9326, 0.6988], ["H", "2i", 0.0677, 0.6596, 0.878], ["H", "2i", 0.137, 0.3452, 0.8496], ["H", "2i", 0.244, 0.7567, 0.055], ["H", "2i", 0.1766, 0.653, 0.5776], ["H", "2i", 0.209, 0.1881, 0.5813], ["H", "2i", 0.3757, 0.3042, 0.8758], ["H", "2i", 0.4674, 0.7888, 0.8501], ["Cu", "1a", 0, 0, 0], ["C", "2i", 0.1381, 0.1279, 0.3347], ["C", "2i", 0.2963, 0.6687, 0.3107], ["C", "2i", 0.2865, 0.1933, 0.4886], ["C", "2i", 0.3707, 0.7179, 0.5993], ["C", "2i", 0.4626, 0.7313, 0.4771], ["C", "2i", 0.469, 0.2106, 0.249], ["O", "2i", 0.0714, 0.5696, 0.2829], ["O", "2i", 0.1712, 0.799, 0.9602], ["O", "2i", 0.2432, 0.2921, 0.9169], ["O", "2i", 0.3956, 0.7244, 0.2126]], "relaxed_in": "r²SCAN+rVV10", "before_relaxation": {"source": "a measured one from the Crystallography Open Database", "space_group": "P-1", "cell": {"a": 6.338, "b": 6.895, "c": 9.181, "alpha": 99.45, "beta": 105.24, "gamma": 108.2}, "sites": [["N", "2i", 0.2323, 0.1253, 0.2183], ["H", "2i", 0.013, 0.926, 0.678], ["H", "2i", 0.091, 0.705, 0.892], ["H", "2i", 0.16, 0.331, 0.867], ["H", "2i", 0.205, 0.777, 0.025], ["H", "2i", 0.216, 0.672, 0.587], ["H", "2i", 0.236, 0.196, 0.571], ["H", "2i", 0.338, 0.284, 0.881], ["H", "2i", 0.486, 0.799, 0.841], ["Cu", "1a", 0, 0, 0], ["C", "2i", 0.1545, 0.1277, 0.3412], ["C", "2i", 0.2843, 0.6569, 0.3085], ["C", "2i", 0.305, 0.1974, 0.494], ["C", "2i", 0.3734, 0.7231, 0.602], ["C", "2i", 0.4535, 0.7281, 0.4754], ["C", "2i", 0.4664, 0.2012, 0.2483], ["O", "2i", 0.0702, 0.5617, 0.2857], ["O", "2i", 0.153, 0.7957, 0.9587], ["O", "2i", 0.2448, 0.268, 0.9057], ["O", "2i", 0.3733, 0.702, 0.2056]]}}, "values": {"formation_energy_eV_per_atom": -0.516, "energy_above_hull_meV_per_atom": 165, "cohesive_energy_eV_per_atom": 4.78, "band_gap_eV": 1.78, "gap_is_direct": true, "least_direct_gap_eV": 1.78, "density_g_per_cm3": 1.9, "volume_Å3_per_atom": 8.53, "magnetic_order": "ferromagnetic", "kind_of_order_is_decided_in_this_method": false, "net_moment_μB_per_formula_unit": 1.0, "covalent_groups_of_non_metals_per_formula_unit": {"C6H4NO2": 2, "H2O": 4}, "dimensions_of_bonding": 0, "is_polar": false, "nearest_neighbours_Å": {"H–O": 0.97, "H–C": 1.08, "C–O": 1.26, "N–C": 1.34, "C–C": 1.38, "N–Cu": 1.98}, "neighbours": {"N": "2 C at 1.34 Å (119° apart) and 1 Cu at 1.98 Å", "H1, H5, H6 and H8": "1 C at 1.08 Å", "H2 and H4": "1 O at 0.99 to 1.00 Å, facing 1 O at 1.60 to 1.73 Å (O–H···O 169 to 171°)", "H3 and H7": "1 O at 0.97 to 0.98 Å, facing 1 O at 1.83 to 1.85 Å (O–H···O 170 to 177°)", "Cu": "2 N at 1.98 Å and 4 O (2 at 2.00 and 2 at 2.41 Å) [CuN₂O₄ octahedron, uneven bonds, angles 85 to 95°]", "C1 and C6": "1 H at 1.08 Å, 1 N at 1.34 Å and 1 C at 1.38 to 1.39 Å (N–C–C 122°)", "C2": "2 O at 1.26 Å (126° apart) and 1 C at 1.51 Å", "C3 and C4": "1 H at 1.08 Å and 2 C at 1.38 to 1.39 Å (C–C–C 119°)", "C5": "3 C (2 at 1.39 and 1 at 1.51 Å)", "O1 and O4": "1 C at 1.26 Å", "O2": "2 H at 0.99 and 1.00 Å (107° apart) and 1 Cu at 2.00 Å", "O3": "2 H at 0.97 and 0.98 Å (106° apart) and 1 Cu at 2.41 Å"}, "lowest_mixture_of_other_formulas": [{"formula": "(NH4)4(CO3)(HCO3)2·H2O", "space_group": "Fmm2", "share_of_atoms": 0.474, "formation_energy_eV_per_atom": -0.915, "structure_is_from": "the Materials Project"}, {"formula": "C", "share_of_atoms": 0.269}, {"formula": "H2O", "space_group": "R-3", "share_of_atoms": 0.231, "formation_energy_eV_per_atom": -1.067, "structure_is_from": "the Materials Project"}, {"formula": "Cu", "share_of_atoms": 0.026}], "energy_above_that_mixture_meV_per_atom": 165}, "measured": ["Measured at 296 K: a = 6.338 Å, b = 6.895 Å, c = 9.181 Å, α = 99.45°, β = 105.24° and γ = 108.20° (Okabe et al., Acta Crystallographica C, 1993; COD 2001297). The relaxed volume is 6.0% smaller. In the measured cell, the relaxed fractional coordinates put every atom but H within 0.19 Å of its measured place, and every H within 0.40 Å. A measured place of H is often rough, above all where it was found with X-rays, which hardly see H and put it too near the atom that it is bonded to."], "notes_on_the_results": {"notes": ["DFT reaches this structure both by itself and after a learned potential has taken the relaxation's first steps. No distortion of lower symmetry was looked for, except any that an order of spins or orbitals brings, so the crystal may be unstable against one.", "Another state ties with parallel spins, which are shown by convention.", "The lowest orders that were compared lie within 1 meV per magnetic atom of each other, so in this method the crystal would order only below about 10 K, if at all, unless other pairs of spins couple more strongly.", "Its volume ends 6% smaller than in the measured structure from which it began. The calculation leaves out thermal and zero-point expansion.", "The strongest bonds, judged by their lengths, form separate CuC₁₂O₈N₂H₁₆ groups, and the shortest contact between those is H–O at 1.60 Å. Between atoms other than H it is O–O at 2.60 Å.", "The magnetic order is undecided, since the lowest states are too close to rank with confidence.", "The gap depends on the order: in r²SCAN+rVV10 and on the same k-points, another state, with opposed spins and no net moment, has a gap that is 0.07 eV wider.", "The band gap is direct, at the zone-boundary point k = (0.5, 0, 0). Both edges of the gap belong to the minority spin. Here k is in the reciprocal axes of the conventional cell."]}, "run_times": {"relaxation_and_ground_state": ["The learned potential PET-MAD, first guess at the structure, which DFT may not use (39 atoms): 25 s on 4 vCPUs (AMD EPYC).", "r²SCAN+rVV10 single point, 17 runs: from 4 s (39 atoms, 18 k-points, light settings) to 15 s (39 atoms, 24 k-points, spin-polarised, light settings) on 16 vCPUs, summing to 2.7 min.", "r²SCAN+rVV10 relaxation, 5 runs (spin-polarised): from 20 s (39 atoms, 18 k-points, 12 steps) to 75 s (39 atoms, 36 k-points, 12 steps) on 16 vCPUs, summing to 3.4 min.", "r²SCAN+rVV10 single point with band energies, 3 runs (39 atoms, 126 k-points, spin-polarised): from 30 s (bands at 24 k-points) to 44 s (bands at 145 k-points) on 16 vCPUs (AMD EPYC), summing to 1.7 min.", "Together these used 2.1 vCPU-hours."]}}